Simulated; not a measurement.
{"formula": "Sc4NiRu2Sn", "space_group": "R-3m", "property": "magnetic ground state among collinear orders", "method": {"name": "r²SCAN", "program": "dft", "known_error": "On metals of V to Ni other than oxides and halides in our tests, it told rightly whether a magnet has a net moment or is an antiferromagnet in 82 of 96, made strong magnets' net moments 14% too large on average, and gave moments to 13 of 22 that have no magnetic order. Its competing phases and elements may have used any of our builds. Put on one zero, their energies agreed within 0.13 meV per atom in nine of ten, but about one magnetic run in fifty ended in another state."}, "notes": ["The moments are spins alone, and a site's is that within a sphere whose radius is about 0.4 of its atom's shortest bond.", "A label such as Sc1 counts that element's sites, in the structure's order.", "The values with spin–orbit coupling rest on a further run, with no atom moved and the spins started along c. All the others leave it out.", "The polarisation is averaged over about 0.1 eV.", "Moments that are too large can reverse the polarisation's sign, as they do in iron.", "In our tests r²SCAN made most magnetic metals' net moments too large, a few by over half. A weak moment can be several times too large, and even a large one may not be real."], "caution": "Some of these results are doubtful; see the notes after them.", "values": {"magnetic_order": "ferromagnetic", "kind_of_order_is_decided_in_this_method": false, "net_moment_μB_per_formula_unit": 0.72, "magnetisation_T": 0.06, "site_moments_μB": {"Sc1": -0.06, "Sc2": -0.03, "Ni": 0.54, "Ru": 0.27, "Sn": 0.04}, "spin_polarisation_at_fermi_level_percent": 30, "with_spin_orbit": {"sizes_of_spin_moments_μB": {"Ni": 0.56, "Ru": 0.28}, "net_spin_moment_μB_per_formula_unit": 0.79}, "without_it_on_the_same_k_points": {"sizes_of_spin_moments_μB": {"Ni": 0.56, "Ru": 0.28}, "net_spin_moment_μB_per_formula_unit": 0.8}, "list_of_orders": [{"order": "parallel spins", "energy_meV_per_magnetic_atom": 0}, {"order": "spins opposed in 2/3 of the Ni–Ni pairs at 4.62 Å (0.1 μB on Ru)", "energy_meV_per_magnetic_atom": 4.1}, {"order": "spins opposed in 1/3 of the Ru–Ru pairs at 4.62 Å and none of the Ni–Ni pairs at 4.62 Å (0.4 μB on Ni)", "energy_meV_per_magnetic_atom": 5.0}]}, "structure": {"cell": {"a": 4.621, "c": 22.778}, "sites": [["Sc", "6c", 0, 0, 0.1167], ["Sc", "6c", 0, 0, 0.3692], ["Ni", "3a", 0, 0, 0], ["Ru", "6c", 0, 0, 0.2494], ["Sn", "3b", 0, 0, 0.5]], "relaxed_in": "r²SCAN", "starting_structure": "a calculated one from the Alexandria database"}, "ground_state": {"method": "r²SCAN", "program": "dft", "energy_above_hull_meV_per_atom": 67}, "notes_on_the_results": {"notes": ["By their coarse meshes of k-points, the list's energies can be several meV off.", "The magnetic order is undecided, since the lowest states are too close to rank with confidence. One of them has opposed spins and no net moment, and the values are for another. DFT often gives a metal weak moments that the real one lacks, so this one's may not be real.", "This is the lowest state found from 11 collinear starts. The list's distances and energies, per Ni or Ru atom, are from rougher runs with fewer k-points, on the structure relaxed from parallel spins. With the full k-points, and relaxed only where that promised a gain, the best other state lies 3.6 meV per Ni or Ru atom higher. The list leaves out further states, from +7.2 up."]}}